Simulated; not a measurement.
{"formula": "Zr2FeGa8", "space_group": "P4/mmm", "property": "electric field gradients and quadrupole couplings", "method": {"name": "r²SCAN", "program": "dft", "known_error": "In our tests on 74 crystals, none a known magnet or with a U, 83 quadrupole couplings lay typically 10% from the measured ones, but small ones can be far off, and in four salts with nearly degenerate d orbitals Fe's Mössbauer splittings were mostly 1.6 to 3 times too large."}, "notes": ["The gradients are for atoms at rest. Vzz is the tensor's principal value of largest size. A coupling is the size of eQVzz/h, for the isotope's tabulated quadrupole moment Q (Stone, IAEA, INDC(NDS)-0833, 2021). A site's number counts its element's sites in the structure's order.", "The gradients are those of the magnetic state, whose order, uneven filling of the orbitals or slight distortion can give a site a gradient or an asymmetry that the structure's symmetry forbids. Where it makes a site's atoms differ, the largest is given. An NQR line leaves out the hyperfine field of that order, which would split it.", "The remaining notes are on the crystal's structure and ground state.", "r²SCAN puts the magnetic metals Cr, Fe and Co too low in energy beside many of their compounds, so one that has been made can seem unstable, most of all where that element is among its competing phases.", "r²SCAN can give a metal moments that are too large, or that the real one lacks, and can choose the wrong order."], "caution": "Some of these results are doubtful; see the notes after them.", "values": {"sites": {"Zr": {"Vzz_1e21_V_per_m2": -1.28, "asymmetry": 0.0, "isotope": "91Zr", "quadrupole_coupling_size_MHz": 5.45, "highest_NQR_line_MHz": 1.63}, "Fe": {"Vzz_1e21_V_per_m2": 1.51, "asymmetry": 0.0}, "Ga1": {"Vzz_1e21_V_per_m2": 8.27, "asymmetry": 0.1, "Vzz_axis": "at right angles to c", "isotope": "69Ga", "quadrupole_coupling_size_MHz": 34.2, "highest_NQR_line_MHz": 17.1}, "Ga2": {"Vzz_1e21_V_per_m2": 7.27, "asymmetry": 0.0, "Vzz_axis": "along c", "isotope": "69Ga", "quadrupole_coupling_size_MHz": 30.1, "highest_NQR_line_MHz": 15.0}, "Ga3": {"Vzz_1e21_V_per_m2": 11.7, "asymmetry": 0.54, "Vzz_axis": "at right angles to c", "isotope": "69Ga", "quadrupole_coupling_size_MHz": 48.6, "highest_NQR_line_MHz": 25.4}}}, "structure": {"cell": {"a": 4.093, "c": 10.806}, "sites": [["Zr", "2g", 0, 0, 0.3118], ["Fe", "1a", 0, 0, 0], ["Ga", "2e", 0, 0.5, 0.5], ["Ga", "2h", 0.5, 0.5, 0.3095], ["Ga", "4i", 0, 0.5, 0.1208]], "relaxed_in": "r²SCAN", "starting_structure": "a calculated one, made by putting other elements into a structure from the Materials Project or the Crystallography Open Database and relaxing it with the learned potential PET-OMat"}, "ground_state": {"method": "r²SCAN", "program": "dft", "energy_above_hull_meV_per_atom": 19, "magnetic_order": "antiferromagnetic"}, "notes_on_the_results": {"notes": ["By Löwdin's projections, Ga1's p orbital along the axis of Vzz holds 0.58 electrons, and the two across it 0.76 each on average; Ga2's p orbital along the axis of Vzz holds 0.61 electrons, and the two across it 0.75 each on average; Ga3's p orbital along the axis of Vzz holds 0.57 electrons, and the two across it 0.79 each on average. These counts move charge from anions to cations, so they compare only between sites with like neighbours, and to about 0.03 electron. In our tests such counts followed large changes of a gradient, but not always those of about 10%.", "At Zr and Fe, a coarser mesh of k-points may change the gradient by up to a quarter, or by 0.04 × 10²¹ V/m² where it is small."]}, "run_times": {"this_property": ["r²SCAN single point with electric field gradients, 2 runs (22 atoms, spin-polarised): 57 s (243 k-points) and 2.0 min (512 k-points) on 16 vCPUs (AMD EPYC).", "r²SCAN single point (22 atoms, 243 k-points, spin-polarised): 69 s on 16 vCPUs (AMD EPYC).", "Together these used 66 vCPU-minutes."]}}